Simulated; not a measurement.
{"material": "amorphous Si₆₁Zr₂₁Ge₁₈ oxide", "nominal_atomic_percent": {"Ge": 6.0, "O": 66.67, "Si": 20.33, "Zr": 7.0}, "how_its_cells_were_made": "The learned potential PET-MAD-S 1.6 cooled 6 melts of about 100 atoms (starting temperature 3800 to 4200 K) at 84 to 93 K/ps, with its pressure corrected to DFT's, to 45% of their starting temperature, and then to 300 K in a few ps. VASP, in r²SCAN+rVV10 without spin, then relaxed each glass's atoms and volume at 0 K. Springs kept the hot anions from pairing. So fast a quench leaves more disorder than a real glass has, and the composition may really crystallise or unmix.", "cell": "Number 3 of 6. One cell's values scatter about the glass's.", "atoms_in_the_cell": {"Ge": 6, "O": 68, "Si": 21, "Zr": 7}, "structure": {"method": "A learned potential's quench, last relaxed in r²SCAN+rVV10 by our DFT code.", "cubic_cell_side_angstrom": 11.505, "positions_angstrom": {"Ge": [[4.93, 9.76, 2.58], [7.86, 9.76, 5.14], [8.25, 10.48, 8.11], [10.74, 4.67, 8.98], [2.41, 6.87, 5.34], [5.73, 9.15, 9.28]], "O": [[4.03, 6.46, 4.91], [10.38, 6.91, 3.38], [0.28, 1.21, 1.74], [7.23, 0.3, 10.8], [9.87, 2.37, 0.26], [5.42, 1.66, 9.42], [11.07, 3.11, 8.32], [4.54, 5.07, 10.09], [8.13, 7.4, 2.0], [0.91, 2.91, 11.39], [4.08, 10.6, 3.86], [5.59, 8.32, 3.25], [8.73, 3.54, 6.83], [3.55, 0.58, 7.86], [6.26, 10.33, 1.54], [6.5, 6.16, 0.13], [6.86, 2.94, 0.23], [5.83, 4.74, 5.34], [8.01, 6.71, 4.53], [2.64, 10.06, 6.53], [9.48, 11.25, 9.07], [6.17, 5.77, 2.77], [5.24, 10.18, 10.6], [1.82, 5.42, 0.19], [10.33, 1.96, 5.6], [1.48, 9.46, 0.04], [1.39, 5.38, 4.87], [2.58, 10.05, 9.23], [8.92, 4.72, 9.19], [4.82, 9.7, 7.92], [6.59, 4.47, 7.91], [0.71, 3.15, 3.99], [0.41, 0.33, 8.16], [11.38, 4.56, 1.72], [8.39, 4.93, 1.35], [8.95, 9.09, 3.94], [7.45, 9.15, 8.92], [3.33, 2.99, 8.93], [10.87, 4.87, 10.73], [7.18, 11.18, 4.38], [5.1, 3.11, 2.23], [3.99, 6.88, 0.37], [11.47, 9.65, 9.49], [9.65, 4.16, 4.4], [7.1, 0.3, 8.09], [2.05, 5.2, 8.98], [7.9, 2.51, 9.27], [2.06, 7.04, 7.04], [5.06, 2.61, 6.95], [1.67, 3.19, 6.49], [5.34, 7.5, 9.66], [9.46, 0.7, 3.38], [1.55, 7.63, 9.56], [3.67, 9.47, 1.41], [1.83, 8.26, 4.56], [4.16, 5.02, 7.45], [6.62, 8.71, 5.76], [11.31, 6.08, 8.16], [0.99, 0.42, 5.03], [7.12, 1.42, 2.35], [5.14, 0.96, 0.67], [1.42, 10.11, 2.68], [8.88, 10.21, 6.51], [1.86, 7.58, 1.76], [7.82, 2.22, 4.74], [3.36, 3.47, 4.56], [3.16, 5.39, 2.43], [11.4, 0.51, 10.71]], "Si": [[7.26, 6.09, 1.59], [0.57, 4.44, 0.27], [1.87, 3.74, 5.0], [8.89, 7.53, 3.46], [7.99, 3.77, 8.21], [2.07, 9.2, 1.52], [2.72, 6.33, 1.21], [7.89, 0.96, 3.68], [1.38, 6.54, 8.4], [1.44, 9.19, 9.98], [5.11, 6.41, 10.82], [6.94, 1.16, 9.45], [11.37, 1.71, 0.27], [4.33, 1.91, 8.25], [5.96, 11.15, 0.17], [3.54, 4.58, 8.91], [9.08, 3.0, 5.36], [11.06, 11.2, 9.37], [3.37, 10.46, 7.88], [6.03, 2.13, 1.38], [5.4, 4.2, 6.79]], "Zr": [[8.58, 3.74, 11.32], [2.25, 10.25, 4.58], [4.62, 4.53, 3.46], [6.06, 7.11, 4.7], [11.34, 1.24, 3.64], [0.34, 1.82, 6.95], [11.14, 5.13, 3.55]]}}, "density": {"method": "The volume that VASP's r²SCAN+rVV10 gave after the learned potential's quench.", "known_error": "It was 4% from the measured density (root mean square) in 45 oxide glasses and dense films.", "g_per_cm3": 3.0}, "thermal_conductivity": {"method": "Calculated by the harmonic theory of Allen and Feldman, in r²SCAN+rVV10 without spin, by our plane-wave PAW DFT code. That relaxed the cell's atoms again at its volume, to 0.003 eV/Å, and found its force constants by perturbation theory, at 500 eV and Γ. They were interpolated to 4×4×4 wavevectors, with the long-ranged forces of the Born charges. A mode's diffusivity sums its couplings to the others by the heat flux, and we gave that sum's delta function a Gaussian's standard deviation of 1.3 meV, which is four spacings of the lower half of the modes. The modes have Bose–Einstein statistics, and the structure is frozen at every temperature. Anharmonicity, the long free paths of sound waves, any electrons' heat and a film's interfaces are left out.", "known_error": "It usually reads low, and it failed its check on films. For about 55 bulk oxide glasses at room temperature, it gave a median 0.8 of the measured value, and 0.65 to 1.1 for eight in ten. About a quarter of those were measured as diffusivities, which we multiplied by our own heat capacities. For 19 oxide and nitride films the median was 0.8 too, but that range was 0.5 to 1.6, and it predicted the changes between one laboratory's films no better than assuming none. In–Zn and In–Ga–Zn oxides read 0.45 to 0.75, and no oxide of Hf or Zr could be checked. Other temperatures are nearly unchecked, and the cold values can be much lower still, as Si₃N₄'s was at 100 K.", "at_300_k_w_per_m_k": 0.674, "along_x_y_and_z_at_300_k_w_per_m_k": [0.539, 0.711, 0.773], "by_temperature_w_per_m_k": {"100 K": 0.388, "150 K": 0.506, "200 K": 0.581, "250 K": 0.634, "300 K": 0.674, "400 K": 0.73, "500 K": 0.766, "600 K": 0.79}}, "dielectric_response": {"method": "Perturbation theory in r²SCAN+rVV10 by our DFT code, on a shifted 2×2×2 mesh, with the ions' part from the harmonic modes at Γ. One soft mode can dominate that part in a cell.", "known_error": "These weren't themselves checked against measurements. In 356 oxide cells both constants were a median 2% above those of a method in VASP, whose static constant erred by about 25% against measured oxides. That one was 1.6 to 1.8 times too high for five of nine films with much La or Zr, and only 0.4 to 0.6 of the four highest measured constants, those of Nb₂O₅, SrTa₂O₆, LaLuO₃ and a bismuth borate.", "electronic_dielectric_constant": 2.58, "static_dielectric_constant": 6.46, "mean_born_charges_e": {"Ge": 3.33, "O": -1.79, "Si": 3.38, "Zr": 4.36}}, "run_times": ["r²SCAN+rVV10 relaxation, perturbation theory with a field and Allen–Feldman sums in our DFT code (102 atoms): 587 s on 16 vCPUs (AMD EPYC)."]}